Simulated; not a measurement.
{"formula": "Y2NiAuAl4", "space_group": "Amm2", "property": "orbital make-up of the electronic states", "method": {"name": "r²SCAN, with Löwdin's projections of the states", "program": "our DFT code", "known_error": "In our tests on 61 crystals, our DFT code and VASP agreed within 0.05 eV on a centre and 1 point on a share nine times in ten, but another choice of orbitals often changes a share by 10 to 60% of itself, and typically moves a centre by 0.1 eV, or by 0.3 for an early metal's d and 0.7 for a metal's p."}, "notes": ["Our DFT code projects the states on free atoms' orbitals, made orthogonal by Löwdin's method, and our own script averages over energy, so counts and shares are approximate.", "A shell's centre is the mean energy of the middle 80% of its filled states, over all its element's atoms, and its marks are the means around their 10% and 90% points. Its count includes its share of the bonds, so a formally empty shell has one too.", "Energies are from the Fermi level, and states are counted down to −12 eV, or −17 for Y 4d and Al 3p. A shell may have gaps between its marks, so its centre is a mean and needn't be a level. Weight in a distant band can pull a mark far out, and the centre too.", "Densities of states are of both spins, and are converged to about 5%, except beside narrow peaks and in dips. Those at the Fermi level are averaged over about 0.1 eV, so beside a steep edge they take in its tail.", "The rest of the states lies in shells that aren't named, such as most elements' outer s, or in no orbital, as between the atoms. Most metals' empty p shells aren't projected on, so their neighbours' counts and shares take in part of that weight.", "The d shell of Y is wide enough to take in part of the neighbours' states, so its weight in the filled states and at the Fermi level can be too high.", "These states are calculated without spin–orbit coupling, which would split Au 5d."], "structure": {"cell": {"a": 6.865, "b": 4.219, "c": 10.277}, "sites": [["Y", "2a", 0, 0, 0], ["Y", "2b", 0.5, 0, 0.1352], ["Ni", "2a", 0, 0, 0.2754], ["Au", "2b", 0.5, 0, 0.8532], ["Al", "4c", 0.1865, 0, 0.7121], ["Al", "4c", 0.2914, 0, 0.4152]], "relaxed_in": "r²SCAN", "starting_structure": "a calculated one from the Open Quantum Materials Database"}, "values": {"filled_shells": {"Y 4d": {"electrons_per_atom": 2.2, "centre_eV": -2.42, "lower_mark_eV": -6.4, "upper_mark_eV": -0.5}, "Ni 3d": {"electrons_per_atom": 8.9, "centre_eV": -2.2, "lower_mark_eV": -3.1, "upper_mark_eV": -1.3}, "Au 5d": {"electrons_per_atom": 9.5, "centre_eV": -6.22, "lower_mark_eV": -7.1, "upper_mark_eV": -4.8}, "Al 3p": {"electrons_per_atom": 2.3, "centre_eV": -3.11, "lower_mark_eV": -7.0, "upper_mark_eV": -0.8}}, "states_at_the_fermi_level_per_eV_per_atom": 0.22, "mean_states_per_eV_per_atom_in_ranges_from_the_fermi_level": {"−1.5 to 0 eV": 0.54, "−0.3 to 0 eV": 0.25, "0 to 0.3 eV": 0.21, "0 to 1.5 eV": 0.48}, "shares_at_the_fermi_level_percent": {"Y 4d": 43, "Al 3p": 34, "Ni 3d": 10, "Au 5d": 3, "the rest": 11}, "states_at_the_fermi_level_per_eV_per_atom_of_its_element": {"Y 4d": 0.37, "Ni 3d": 0.18, "Au 5d": 0.044, "Al 3p": 0.15}}, "ground_state": {"method": "r²SCAN", "program": "our DFT code", "energy_above_hull_meV_per_atom": 33, "magnetic_order": "none"}, "notes_on_the_results": {"notes": ["Within 1.5 eV of the Fermi level the density of states, per eV and atom and averaged over about 0.1 eV, is highest (0.96) at +0.95 eV. Within 1.5 eV of the Fermi level it is lowest (0.19) at +0.30 eV."]}, "run_times": {"this_property": ["Our DFT code, r²SCAN single point with density of states (8 atoms, 405 k-points, 2,890-point k-mesh for the density of states): 37 s on 16 vCPUs (AMD EPYC)."]}}